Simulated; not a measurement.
{"series": "CH2C* → CHC* + H* on Ir(111)", "what_changes": "the layer that covers the face", "about": "These values are gathered from the members' own records, and the series may have further members that aren't given here. A pair of members is compared in the methods that have both. The methods disagree on it if two put it in opposite orders, each by more than any stated margin, and it's otherwise too close to tell if one is within that margin. Signs are counted likewise. A percentage is null where the mean size is within the margin. Agreement between methods doesn't show that they're right.", "quantities": [{"quantity": "the top above the reactants, in eV", "methods_and_checks": ["Plane-wave PAW DFT. rev-vdW-DF2 made the structures and vibrations, from starts that learned potentials proposed, and r²SCAN+rVV10, optB88-vdW and RPBE are single points on those structures. optB88-vdW is close kin to rev-vdW-DF2, so their agreement shows little. RPBE has no dispersion, so it binds large fragments too weakly, to the slab and to each other. A star marks what is adsorbed. Energies are electronic, with no zero-point energy unless they say so. PET-MAD ran with D3 dispersion. A covered cell keeps its whole layer, and no barrier to getting through that is counted. Against 15 barriers of small molecules on Ru, Rh, Ir and NiAl, derived from measurements (three are those of functionals that match molecular beams, one of them RPBE), the mean absolute error was 0.41 eV (46% of the mean size) in rev-vdW-DF2, 0.50 (55%) in r²SCAN+rVV10, 0.35 (39%) in optB88-vdW and 0.16 (18%) in RPBE. On average rev-vdW-DF2 put the 7 from the gas 0.56 eV (77%) too low, the 5 splittings on the surface 0.29 eV (31%) too low and the 3 recombinations 0.28 eV (22%) too high. In rev-vdW-DF2, 29 differences between them of over 0.2 eV (0.87 on average) were 58% off, and 86% had the right sign. So rev-vdW-DF2 missed our pass mark (0.2 eV and 25%, with differences under 50% off and 85% right in sign). RPBE met it. Trends between faces are barely tested. No measured case had a halogen, a precursor or a large ligand, or was on Mo or a silicide. That check is of clean faces. Among spectators only two values were checked, water's binding among O on Ru and CO's barrier to burning among O on Rh (with 0.44 of a layer, against the measured 0.5), and the mean absolute error was 0.18 eV (20% of the mean size) in rev-vdW-DF2, 0.33 (37%) in r²SCAN+rVV10, 0.18 (21%) in optB88-vdW and 0.27 (30%) in RPBE. These are too few for a pass."], "members": [{"member": "none", "rev-vdW-DF2": 1.44, "r²SCAN+rVV10": 1.46, "optB88-vdW": 1.5, "RPBE": 1.55}, {"member": "I*, 4 in the cell, or 3.9 a nm²", "rev-vdW-DF2": 1.53, "r²SCAN+rVV10": 1.6, "optB88-vdW": 1.57, "RPBE": 1.64}, {"member": "N*, 4 in the cell, or 3.9 a nm²", "rev-vdW-DF2": 1.67, "r²SCAN+rVV10": 1.74, "optB88-vdW": 1.73, "RPBE": 1.78}, {"member": "O*, 8 in the cell, or 7.8 a nm²", "rev-vdW-DF2": 1.89, "r²SCAN+rVV10": 1.91, "optB88-vdW": 1.97, "RPBE": 1.98}], "agreement": {"margin": 0.05, "all methods but RPBE": {"on_each_member's_sign": {"agree": 4, "disagree": 0}, "on_each_pair's_order": {"agree": 6, "disagree": 0}}, "all methods": {"on_each_member's_sign": {"agree": 4, "disagree": 0}, "on_each_pair's_order": {"agree": 6, "disagree": 0}}, "r²SCAN+rVV10 against rev-vdW-DF2": {"on_each_member's_sign": {"agree": 4, "disagree": 0}, "on_each_pair's_order": {"agree": 6, "disagree": 0}, "mean_difference": 0.045, "mean_absolute_difference_as_percent_of_the_mean_size": 2.8, "mean_absolute_difference_in_changes_between_members_as_percent_of_their_mean_size": 13.4}, "optB88-vdW against rev-vdW-DF2": {"on_each_member's_sign": {"agree": 4, "disagree": 0}, "on_each_pair's_order": {"agree": 6, "disagree": 0}, "mean_difference": 0.06, "mean_absolute_difference_as_percent_of_the_mean_size": 3.7, "mean_absolute_difference_in_changes_between_members_as_percent_of_their_mean_size": 8.1}, "RPBE against rev-vdW-DF2": {"on_each_member's_sign": {"agree": 4, "disagree": 0}, "on_each_pair's_order": {"agree": 6, "disagree": 0}, "mean_difference": 0.105, "mean_absolute_difference_as_percent_of_the_mean_size": 6.4, "mean_absolute_difference_in_changes_between_members_as_percent_of_their_mean_size": 4.0}}}]}